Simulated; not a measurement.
{"formula": "CaGaAlS4", "space_group": "Cmcm", "property": "orbital make-up of the electronic states", "method": {"name": "r²SCAN, with Löwdin's projections of the states", "program": "our DFT code", "known_error": "In our tests on 61 crystals, our DFT code and VASP agreed within 0.05 eV on a centre and 1 point on a share nine times in ten, but another choice of orbitals often changes a share by 10 to 60% of itself, and typically moves a centre by 0.1 eV, or by 0.3 for an early metal's d and 0.7 for a metal's p."}, "notes": ["Our DFT code projects the states on free atoms' orbitals, made orthogonal by Löwdin's method, and our own script averages over energy, so counts and shares are approximate.", "A shell's centre is the mean energy of the middle 80% of its filled states, over all its element's atoms, and its marks are the means around their 10% and 90% points. Its count includes its share of the bonds, so a formally empty shell has one too.", "Energies are from the valence-band top, and states are counted down to −17 eV. A shell may have gaps between its marks, so its centre is a mean and needn't be a level. Weight in a distant band can pull a mark far out, and the centre too.", "The shares of the highest filled and the lowest empty state are means over any states that are degenerate with them. Those within 0.3 eV can differ, since a flatter band nearby can outweigh that state.", "The rest of the states lies in shells that aren't named, such as most elements' outer s, or in no orbital, as between the atoms. Most metals' empty p shells aren't projected on, so their neighbours' counts and shares take in part of that weight.", "The empty d shell of Ca is projected on for the shares, and not for the counts.", "The d shell of Ca is wide enough to take in part of the neighbours' states, so its weight in the filled states can be too high.", "The remaining notes are on the crystal's structure and ground state.", "The gap in r²SCAN is typically 20 to 30% too narrow, by our tests."], "structure": {"cell": {"a": 7.548, "b": 11.313, "c": 7.469}, "sites": [["Ca", "4a", 0, 0, 0], ["Ga", "4c", 0, 0.3591, 0.25], ["Al", "4c", 0, 0.6378, 0.25], ["S", "8f", 0, 0.2481, 0.5028], ["S", "8g", 0.2218, 0.5009, 0.25]], "relaxed_in": "r²SCAN", "starting_structure": "a calculated one from the Alexandria database"}, "values": {"filled_shells": {"Ga 4s": {"electrons_per_atom": 0.9, "centre_eV": -7.62, "lower_mark_eV": -13.4, "upper_mark_eV": -5.1}, "Ga 4p": {"electrons_per_atom": 1.6, "centre_eV": null, "lower_mark_eV": null, "upper_mark_eV": -2.3}, "Al 3p": {"electrons_per_atom": 1.6, "centre_eV": null, "lower_mark_eV": null, "upper_mark_eV": -2.3}, "S 3p": {"electrons_per_atom": 4.9, "centre_eV": -2.38, "lower_mark_eV": -4.9, "upper_mark_eV": -0.7}}, "shares_within_0.3_eV_of_the_valence_band_top_percent": {"S 3p": 96, "Ca 3d": 1, "Al 3p": 1, "the rest": 1}, "shares_within_0.3_eV_of_the_conduction_band_bottom_percent": {"Ca 3d": 42, "Ga 4s": 26, "S 3p": 13, "Al 3p": 5, "Ga 4p": 1, "the rest": 13}, "shares_of_the_highest_filled_state_percent": {"S 3p": 99, "the rest": 1}, "shares_of_the_lowest_empty_state_percent": {"Ca 3d": 44, "Ga 4s": 26, "S 3p": 13, "Al 3p": 4, "Ga 4p": 1, "the rest": 12}}, "ground_state": {"method": "r²SCAN", "program": "our DFT code", "energy_above_hull_meV_per_atom": 54, "magnetic_order": "none"}, "notes_on_the_results": {"notes": ["Part of Ga 4p lies far down, among the s bands, which pull its lower mark down to −12.5 eV, and can pull its centre too, which comes out at −6.15 eV, so neither is given as a value.", "Part of Al 3p lies far down, among the s bands, which pull its lower mark down to −12.7 eV, and can pull its centre too, which comes out at −6.49 eV, so neither is given as a value."]}, "run_times": {"this_property": ["Our DFT code, r²SCAN single point with density of states, 2 runs (14 atoms, 4×4×4 k-mesh, 648-point k-mesh for the density of states): 21 to 23 s each on 16 vCPUs (AMD EPYC).", "Of these, the runs added for the analysis of the shells (methods run: r²SCAN) used 5.6 vCPU-minutes.", "Of these, the runs added for the analysis of the band edges (methods run: r²SCAN) used 6.1 vCPU-minutes.", "A calculation may also rest on runs that weren't added for it."]}}